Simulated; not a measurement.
{"formula": "YCo3Al2", "space_group": "P6/mmm", "property": "altermagnetism and spin splitting", "method": {"name": "r²SCAN", "program": "dft", "known_error": "Its classing of a given order agreed with a second analysis for all 137 antiferromagnets in our tests, so it is as sure as the calculated order and structure."}, "notes": ["The remaining notes are on the crystal's structure and ground state.", "r²SCAN puts the magnetic metals Cr, Fe and Co too low in energy beside many of their compounds, so one that has been made can seem unstable, most of all where that element is among its competing phases.", "r²SCAN can give a metal moments that are too large, or that the real one lacks, and can choose the wrong order."], "caution": "The crystal's structure or ground state is in some doubt; see the notes after the results.", "structure": {"cell": {"a": 5.186, "c": 3.799}, "sites": [["Y", "1a", 0, 0, 0], ["Co", "3g", 0.5, 0, 0.5], ["Al", "2c", "1/3", "2/3", 0]], "relaxed_in": "r²SCAN", "starting_structure": "a guess, made by putting other elements into a known structure and scaling its cell"}, "values": {"is_altermagnet": false, "largest_spin_moment_within_a_sphere_μB": 1.24}, "ground_state": {"method": "r²SCAN", "program": "dft", "energy_above_hull_meV_per_atom": 89, "magnetic_order": "antiferromagnetic"}, "notes_on_the_results": {"notes": ["In the calculated order, spins are parallel out to 2.59 Å, and opposed in all of the Co–Co pairs at 3.80 Å and in none at 4.49 Å. The real crystal's pattern can be another.", "It isn't an altermagnet, since a translation takes one spin's atoms to the other's, which makes the two spins' bands the same at every k-point. None of the orders that were searched is one.", "The remaining notes are on the crystal's structure and ground state.", "The crystal's relaxation moved far from the starting structure.", "Another structure of this formula, one built by analogy with a form of YCo₃Ga₂, in space group P6/mmm too but with its atoms arranged differently, lies 39 meV per atom below the crystal."]}}